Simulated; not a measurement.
{"formula": "AlSb0.964N0.036", "space_group": "F-43m", "property": "random alloy", "of": {"alloy": "AlSb1-xNx", "x": 0.036}, "method": {"name": "r²SCAN+rVV10 on a special quasirandom cell of 110 atoms, at 0 K and without the entropy of mixing; the gap is HSE06's without spin–orbit coupling, self-consistent on one k-point, plus what a dense mesh adds in the end members, and with degenerate band edges averaged", "program": "The DFT code, and icet 4.0 for the arrangement", "known_error": "In our tests on 14 alloys of tetrahedral semiconductors, the gap (with spin–orbit coupling, where that was calculated) was on average 0.2 eV narrower than the measured one (mostly at low temperature)."}, "notes": ["In our tests two codes' mixing energies differed by up to 1.3 meV per atom, which here would be 0.07 eV in the interaction parameter.", "The cell holds only 2 N atoms, so it is a rough stand-in for a random alloy.", "The distances are means over each shared site's 4 nearest atoms.", "The formation energy is relative to fcc Al, rhombohedral Sb and N₂ molecules.", "Our list of phases has no other structure of this formula, so none was compared."], "caution": "Some of these results are doubtful; see the notes after them.", "values": {"band_gap_eV": 1.2, "band_gap_with_spin_orbit_eV": 1.02, "gap_type": null, "bowing_at_this_x_eV": null, "end_members_gaps_in_this_structure_eV": {"AlSb": 1.76, "AlN": 4.56}, "mixing_energy_meV_per_atom": 50.9, "interaction_parameter_eV_per_shared_site": 2.905, "formation_energy_eV_per_atom": -0.239, "density_g_per_cm3": 4.27, "volume_Å3_per_atom": 28.15, "volume_above_vegards_law_percent": -0.4, "mean_nearest_neighbour_distances_Å": {"Al–Sb": 2.67, "Al–N": 2.02}}, "structure": {"cell": {"a": 6.084}, "sites": [["Al", "4a", 0, 0, 0], [{"Sb": 0.964, "N": 0.036}, "4c", 0.25, 0.25, 0.25]], "relaxed_in": "r²SCAN+rVV10", "starting_structure": "one between the relaxed AlSb and AlN, both begun in the structure of AlSb, which is a measured one from the Crystallography Open Database"}, "ground_state": {"method": "r²SCAN+rVV10", "program": "dft", "energy_above_hull_meV_per_atom": 51}, "notes_on_the_results": {"notes": ["The conduction bottom has only 20% of its weight at Γ, unlike an end member's, so the gap counts as neither direct nor indirect. It may be narrower in a larger cell.", "The gap with spin–orbit coupling is HSE06's, less the 0.18 eV that the coupling takes from r²SCAN+rVV10's gap in this cell.", "The bowing has no value, since a band edge is unlike the end members'. Taken as they stand, the gaps would give 35.34 eV.", "That figure is of the gap at Γ, which is 2.32 eV in AlSb and 5.58 in AlN.", "The structure is the supercell's average, in AlSb's symmetry, and the atoms lie up to 0.63 Å from its sites. A learned potential took the relaxation's first steps, and DFT finished it."]}, "run_times": {"this_property": ["r²SCAN+rVV10 single point, 7 runs (2 atoms): from 3 s (6×6×6 k-mesh, spin-polarised) to 9 s (440 k-points) on 4 vCPUs, summing to 36 s.", "r²SCAN+rVV10 relaxation, 2 runs (2 atoms): 5 s (432 k-points, 5 steps) and 6 s (6×6×6 k-mesh, 4 steps) on 4 vCPUs.", "r²SCAN+rVV10 relaxation (110 atoms, 2×2×2 k-mesh, 4 steps): 2.7 min on 16 vCPUs (AMD EPYC).", "r²SCAN+rVV10 single point with band energies, 7 runs (2 atoms): from 3 s (432 k-points, bands at 6 k-points) to 4 s (55 k-points, bands at 6 k-points) on 4 vCPUs, summing to 26 s.", "r²SCAN+rVV10 single point with band energies (110 atoms, 1 k-point, bands at 12 k-points): 1.9 min on 16 vCPUs (AMD EPYC).", "r²SCAN+rVV10+SOC single point with band energies, 4 runs (2 atoms): from 4 s (5×5×5 k-mesh, bands at 9 k-points) to 9 s (5×5×5 k-mesh, with a search for the band edges over many further k-points) on 4 vCPUs (Intel Xeon), summing to 23 s.", "r²SCAN+rVV10+SOC single point with band energies (110 atoms, 1 k-point, bands at 1 k-point): 2.2 min on 16 vCPUs (AMD EPYC).", "The learned potential PET-MAD, first guess at the structure, which DFT may not use (2 atoms): 16 s on 4 vCPUs (AMD EPYC).", "The learned potential PET-MAD, relaxations of the shaken end members, with the choice of their supercell (110 atoms): 30 s on 4 vCPUs (Intel Xeon).", "HSE06 single point with band energies, 4 runs (2 atoms, bands at 6 k-points): from 4 s (6×6×6 k-mesh) to 11 s (55 k-points) on 16 vCPUs (Intel Xeon), summing to 25 s.", "icet and the learned potential PET-MAD, search for a special quasirandom structure, and its relaxation to start DFT from (110 atoms): 38 s on 4 vCPUs (Intel Xeon).", "HSE06 single point with unfolded bands (110 atoms, 1 k-point, bands at 4 k-points): 38 min on 32 vCPUs (AMD EPYC).", "Together these used 23 vCPU-hours.", "Of these, the runs added for a random alloy's supercell (methods run: r²SCAN+rVV10, a learned potential, HSE06, r²SCAN+rVV10+SOC) used 23 vCPU-hours.", "A calculation may also rest on runs that weren't added for it.", "Its runs, timed or not, include those on its pure end members."]}}